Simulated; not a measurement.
{"formula": "Rb6MgCl8", "space_group": "Fm-3m", "property": "Bader charges", "method": {"name": "r²SCAN+rVV10, with Bader's analysis of the density", "program": "our DFT code", "known_error": "In our tests on over 100 crystals, our DFT code's and VASP's mean charges of an element differed by 0.01 e in the median, and by about 0.3 e at most, in perchlorates, where our DFT code's match a calculation with all the electrons."}, "notes": ["A Bader charge is not an oxidation state: in a salt it's usually smaller, and in an alloy it also counts how the atoms share the space.", "Our own script averages the atoms' charges, and gives any maximum of the density on a bond between two like atoms of a non-metal or metalloid to those atoms.", "The remaining notes are on the crystal's structure and ground state.", "The gap of a halide in r²SCAN+rVV10 is typically 25 to 35% too narrow, by our tests."], "structure": {"cell": {"a": 12.837}, "sites": [["Rb", "24d", 0, 0.25, 0.25], ["Mg", "4a", 0, 0, 0], ["Cl", "8c", 0.25, 0.25, 0.25], ["Cl", "24e", 0.1998, 0, 0]], "relaxed_in": "r²SCAN+rVV10", "starting_structure": "a calculated one, made by putting other elements into a structure from the Materials Project or the Crystallography Open Database and relaxing it with the learned potential PET-OMat"}, "values": {"mean_charges_e": {"Rb": 0.86, "Mg": 1.75, "Cl": -0.86}, "mean_basin_volumes_Å3": {"Rb": 28.0, "Mg": 5.8, "Cl": 36.2}}, "ground_state": {"method": "r²SCAN+rVV10", "program": "our DFT code", "energy_above_hull_meV_per_atom": 39, "magnetic_order": "none"}, "notes_on_the_results": {"notes": ["The basins leave out 12% of the cell, where the density is under 0.001 electrons per bohr³."]}, "run_times": {"this_property": ["Our DFT code, r²SCAN+rVV10 single point with Bader charges (15 atoms, 4×4×4 k-mesh): 22 s on 4 vCPUs (Intel Xeon)."]}}